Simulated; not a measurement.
{"formula": "Ca2Au2In3Ga", "space_group": "Cm", "property": "electric field gradients and quadrupole couplings", "method": {"name": "r²SCAN", "program": "dft", "known_error": "These runs use's own PAW data, which differ from the ground state's."}, "notes": ["The gradients are for atoms at rest. Vzz is the tensor's principal value of largest size. A coupling is the size of eQVzz/h, for the isotope's tabulated quadrupole moment Q (Stone, IAEA, INDC(NDS)-0833, 2021). A site's number counts its element's sites in the structure's order.", "Spin–orbit coupling is left out, which can move the gradients at and beside Au and In. In our tests it moved some heavy elements' by next to nothing, and Bi's in Bi₂Se₃ by over half."], "caution": "Some of these results are doubtful; see the notes after them.", "values": {"sites": {"Ca1": {"Vzz_1e21_V_per_m2": 1.96, "asymmetry": 0.76, "isotope": "43Ca", "quadrupole_coupling_size_MHz": 1.93, "highest_NQR_line_MHz": 0.389}, "Ca2": {"Vzz_1e21_V_per_m2": 2.02, "asymmetry": 0.62, "isotope": "43Ca", "quadrupole_coupling_size_MHz": 1.99, "highest_NQR_line_MHz": 0.41}, "Au1": {"Vzz_1e21_V_per_m2": -8.62, "asymmetry": 0.61, "Vzz_axis": "along b", "isotope": "197Au", "quadrupole_coupling_size_MHz": 114, "highest_NQR_line_MHz": 60.5}, "Au2": {"Vzz_1e21_V_per_m2": -5.7, "asymmetry": 0.71, "Vzz_axis": "along b", "isotope": "197Au", "quadrupole_coupling_size_MHz": 75.4, "highest_NQR_line_MHz": 40.8}, "In1": {"Vzz_1e21_V_per_m2": -5.97, "asymmetry": 0.77, "isotope": "115In", "quadrupole_coupling_size_MHz": 111, "highest_NQR_line_MHz": 17.7}, "In2": {"Vzz_1e21_V_per_m2": 4.71, "asymmetry": 0.31, "isotope": "115In", "quadrupole_coupling_size_MHz": 87.8, "highest_NQR_line_MHz": 14.5}, "In3": {"Vzz_1e21_V_per_m2": -4.21, "asymmetry": 0.86, "isotope": "115In", "quadrupole_coupling_size_MHz": 78.6, "highest_NQR_line_MHz": 12.3}, "Ga": {"Vzz_1e21_V_per_m2": 3.83, "asymmetry": 0.05, "isotope": "69Ga", "quadrupole_coupling_size_MHz": 15.8, "highest_NQR_line_MHz": 7.92}}}, "structure": {"cell": {"a": 10.72, "b": 4.567, "c": 7.394, "beta": 91.24}, "sites": [["Ca", "2a", 0, 0, 0], ["Ca", "2a", 0.1595, 0, 0.5246], ["Au", "2a", 0.2828, 0, 0.9828], ["Au", "2a", 0.8667, 0, 0.5164], ["In", "2a", 0.4389, 0, 0.3016], ["In", "2a", 0.4574, 0, 0.703], ["In", "2a", 0.7125, 0, 0.199], ["Ga", "2a", 0.7173, 0, 0.8078]], "relaxed_in": "r²SCAN", "starting_structure": "a calculated one from the Open Quantum Materials Database"}, "ground_state": {"method": "r²SCAN", "program": "dft", "energy_above_hull_meV_per_atom": 9, "magnetic_order": "none"}, "notes_on_the_results": {"notes": ["By Löwdin's projections in the DFT code, Au1's d orbitals hold 9.58 electrons, and dxy + dx²−y² − (dxz + dyz)/2 − dz² is +0.01, with z along the axis of Vzz; Au2's d orbitals hold 9.59 electrons, and dxy + dx²−y² − (dxz + dyz)/2 − dz² is −0.01, with z along the axis of Vzz. These counts move charge from anions to cations, so they compare only between sites with like neighbours, and to about 0.03 electron. A positive imbalance makes Vzz more positive, but uneven p orbitals, which aren't counted, often outweigh it.", "The gradient at Au1 and Au2 is less sure than the known error says. Those of linear gold(I) were 11 to 38% too small, and those of square-planar gold(III) up to 1.9 mm/s off, most of all where the measured one is near zero.", "At Ca1, Ca2, In1, In2, In3 and Ga, a coarser mesh of k-points may change the gradient by up to a quarter, or by 0.04 × 10²¹ V/m² where it is small.", "Where the asymmetry is near 1, Vzz's sign and axis say little."]}, "run_times": {"this_property": ["r²SCAN single point with electric field gradients (8 atoms, 2,240 k-points): 2.0 min on 16 vCPUs (Intel Xeon).", "r²SCAN single point with electric field gradients on a coarser k-mesh as a check (8 atoms, 1,080 k-points): 2.8 min on 4 vCPUs (Intel Xeon).", "r²SCAN single point (8 atoms, 540 k-points): 21 s on 16 vCPUs (AMD EPYC).", "Together these used 49 vCPU-minutes."]}}